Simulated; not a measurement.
{"formula": "Y6Ni2Al", "space_group": "Immm", "property": "orbital make-up of the electronic states", "method": {"name": "r²SCAN, with Löwdin's projections of the states", "program": "our DFT code", "known_error": "In our tests on 61 crystals, our DFT code and VASP agreed within 0.05 eV on a centre and 1 point on a share nine times in ten, but another choice of orbitals often changes a share by 10 to 60% of itself, and typically moves a centre by 0.1 eV, or by 0.3 for an early metal's d and 0.7 for a metal's p."}, "notes": ["Our DFT code projects the states on free atoms' orbitals, made orthogonal by Löwdin's method, and our own script averages over energy, so counts and shares are approximate.", "A shell's centre is the mean energy of the middle 80% of its filled states, over all its element's atoms, and its marks are the means around their 10% and 90% points. Its count includes its share of the bonds, so a formally empty shell has one too.", "Energies are from the Fermi level, and states are counted down to −12 eV, or −17 for Y 4d and Al 3p. A shell may have gaps between its marks, so its centre is a mean and needn't be a level. Weight in a distant band can pull a mark far out, and the centre too.", "Densities of states are of both spins, and are converged to about 5%, except beside narrow peaks and in dips. Those at the Fermi level are averaged over about 0.1 eV, so beside a steep edge they take in its tail.", "The rest of the states lies in shells that aren't named, such as most elements' outer s, or in no orbital, as between the atoms. Most metals' empty p shells aren't projected on, so their neighbours' counts and shares take in part of that weight.", "The d shell of Y is wide enough to take in part of the neighbours' states, so its weight in the filled states and at the Fermi level can be too high."], "structure": {"cell": {"a": 9.366, "b": 9.66, "c": 9.99}, "sites": [["Y", "8l", 0, 0.3029, 0.2347], ["Y", "8m", 0.1923, 0, 0.1739], ["Y", "8n", 0.2849, 0.3193, 0], ["Ni", "4g", 0, 0.1543, 0], ["Ni", "4i", 0, 0, 0.3819], ["Al", "2b", 0, 0.5, 0.5], ["Al", "2d", 0.5, 0, 0.5]], "relaxed_in": "r²SCAN", "starting_structure": "a calculated one from the Alexandria database"}, "values": {"filled_shells": {"Y 4d": {"electrons_per_atom": 2.1, "centre_eV": -1.5, "lower_mark_eV": -3.3, "upper_mark_eV": -0.2}, "Ni 3d": {"electrons_per_atom": 8.9, "centre_eV": -2.07, "lower_mark_eV": -2.7, "upper_mark_eV": -1.3}, "Al 3p": {"electrons_per_atom": 2.5, "centre_eV": -1.68, "lower_mark_eV": -3.2, "upper_mark_eV": -0.6}}, "states_at_the_fermi_level_per_eV_per_atom": 0.88, "mean_states_per_eV_per_atom_in_ranges_from_the_fermi_level": {"−1.5 to 0 eV": 0.86, "−0.3 to 0 eV": 0.8, "0 to 0.3 eV": 0.82, "0 to 1.5 eV": 1.13}, "shares_at_the_fermi_level_percent": {"Y 4d": 70, "Ni 3d": 10, "Al 3p": 3, "the rest": 16}, "states_at_the_fermi_level_per_eV_per_atom_of_its_element": {"Y 4d": 0.92, "Ni 3d": 0.41, "Al 3p": 0.27}}, "ground_state": {"method": "r²SCAN", "program": "our DFT code", "energy_above_hull_meV_per_atom": 0, "magnetic_order": "none"}, "notes_on_the_results": {"notes": ["Within 1.5 eV of the Fermi level the density of states, per eV and atom and averaged over about 0.1 eV, is highest (1.54) at +1.05 eV. Within 1.5 eV of the Fermi level it is lowest (0.57) at −1.30 eV."]}, "run_times": {"this_property": ["Our DFT code, r²SCAN single point with density of states (18 atoms, 6×6×6 k-mesh, 10×10×10 k-mesh for the density of states): 87 s on 16 vCPUs (AMD EPYC)."]}}